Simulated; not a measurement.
{"material": "amorphous Y₀.₉Al₀.₁O₁.₅ on InGaAs₂", "family": "amorphous insulators on silicon, germanium and other cubic channels", "design": {"channel": "InGaAs2", "host": "Y", "guest": "Al", "share": 0.1, "nitrogen": 0}, "what": "one periodic stack of amorphous Y₀.₉Al₀.₁O₁.₅ and InGaAs₂(001), with two interfaces", "formula": "Al6Ga24In24Y50As40O96", "method": "A stack is periodic, with two abrupt interfaces on InGaAs₂(001), and has no native oxide, interlayer, hydrogen or fixed charge. Both of the channel's faces end in Ga and In. The insulator has just enough extra anions to take the electrons of the faces' cut bonds. The channel is an unstrained, ordered cell of eight atoms, and not a random alloy. The insulator was melted and quenched between the faces by the learned potential PET-MAD, with every mass set to 25 u, under restraints that keep the channel whole, its back bonds free of anions, the anions apart and the film unpolarised. Then r²SCAN relaxed it for up to about eight steps at one k-point, with the channel's inner planes held, and lined up the two sides by the potentials at their atoms. The insulator's edges are medians over 6 cells of the glass alone, which PET-MAD quenched and r²SCAN relaxed. They are from PBE0 with 1/ε∞ of exact exchange, in one snapshot of PET-MAD's zero-point and 300 K vibrations. The channel's edges are HSE06's at r²SCAN's lattice, with the valence edge raised as spin–orbit coupling raises r²SCAN's. The code is our DFT code, but for the channel's lattice and spin–orbit shift and the glass's ε∞, which are VASP's.", "check_against_measurements": {"summary": "This method failed its check, against internal photoemission from one group on 12 channels and photoemission from seven groups on silicon. Between channels, a change in the insulator's conduction edge over the channel's valence edge was 0.68 eV off (root mean square), where 0.5 was allowed and predicting no change gives 0.70. A change of insulator was 0.69 eV off for electrons, against 0.64, and 0.87 for holes, against 0.92. Without silica, both were about twice as far off as predicting no change. Against internal photoemission, the conduction edges of insulators other than silica lay 0.5 eV too low on silicon, on average, and 0.5 eV too high on germanium. Barriers for holes were 0.7 eV too high on average, and Al₂O₃'s and HfO₂'s on silicon 0.9 to 2.3 eV too high. Nine of the alloy channels weren't compared, SiGe among them. The channel's gap, which the barrier for electrons subtracts, is unchecked, as are the density, the permittivity and the bonds.", "properties": {}}, "caveats": ["The potential feels no long-range field, and it sets where the ions near the interface end up, and so the interface's dipole. Melting eight pairs again in r²SCAN moved their mean barriers by up to 0.7 eV, and the standard errors leave that out.", "A stack has a gap if r²SCAN gives it over 0.3 eV at its one k-point. The others are averaged in, and the mean is unsound if they are the majority.", "By our own rule, a cell is partly crystallised if its cations' strongest Bragg peak is over half a perfect crystal's. Glassy ones have 0.15 to 0.4 of it, and some lie between.", "The hybrid's gaps of these glasses can miss those of real films by about 2 eV either way. Silica's is 9.9 eV against a measured 8.9 (Afanas'ev and Stesmans, 2000)."], "this_stack": {"electron_barrier_ev": 2.753, "hole_barrier_ev": 2.572, "r2scan_gap_at_one_k_point_ev": 1.524}, "mean_of_all_stacks": {"electron_barrier_ev": 2.742, "hole_barrier_ev": 2.581, "percent_with_a_gap": 100.0}, "partly_crystallised": false, "strongest_bragg_peak_of_the_cations": 0.329, "mean_atom_of_the_channel_faces": {"bonds_to_insulator_anions": 2.0, "bonds_to_insulator_cations": 0.0, "bonds_along_the_face": 0.0, "share_with_under_four_bonds": 0.062}, "largest_force_left_ev_angstrom": 0.056, "quench_ps": 13.8, "structure_from_learned_potential": {"lattice_angstrom": [[11.782, 0.0, 0.0], [0.0, 11.782, 0.0], [0.0, 0.0, 33.372]], "sites_fractional": [["Ga", 0.9959, 0.065, 0.457], ["In", 0.2409, 0.223, 0.4341], ["Ga", 0.9858, 0.4782, 0.4401], ["In", 0.2799, 0.7758, 0.4386], ["Ga", 0.4984, 0.9716, 0.4475], ["In", 0.7714, 0.2924, 0.4403], ["Ga", 0.5219, 0.5319, 0.4411], ["In", 0.7495, 0.7314, 0.4451], ["As", 0.1119, 0.3656, 0.3956], ["As", 0.3979, 0.1096, 0.399], ["As", 0.1028, 0.8819, 0.4066], ["As", 0.391, 0.6316, 0.3959], ["As", 0.6104, 0.3839, 0.3977], ["As", 0.8863, 0.1399, 0.3993], ["As", 0.6214, 0.8661, 0.4003], ["As", 0.8882, 0.6222, 0.3971], ["Ga", 0.9996, 0.2488, 0.351], ["In", 0.2445, 0.9931, 0.356], ["Ga", 0.0048, 0.7539, 0.3553], ["In", 0.2486, 0.4996, 0.3539], ["Ga", 0.4994, 0.2482, 0.354], ["In", 0.7513, 0.0013, 0.3558], ["Ga", 0.506, 0.7536, 0.3519], ["In", 0.7503, 0.5026, 0.3526], ["As", 0.1151, 0.125, 0.3089], ["As", 0.385, 0.375, 0.3089], ["As", 0.1151, 0.625, 0.3089], ["As", 0.385, 0.875, 0.3089], ["As", 0.6151, 0.125, 0.3089], ["As", 0.885, 0.375, 0.3089], ["As", 0.6151, 0.625, 0.3089], ["As", 0.885, 0.875, 0.3089], ["Ga", 0.0, 0.0, 0.2648], ["In", 0.25, 0.25, 0.2648], ["Ga", 0.0, 0.5, 0.2648], ["In", 0.25, 0.75, 0.2648], ["Ga", 0.5, 0.0, 0.2648], ["In", 0.75, 0.25, 0.2648], ["Ga", 0.5, 0.5, 0.2648], ["In", 0.75, 0.75, 0.2648], ["As", 0.1151, 0.375, 0.2207], ["As", 0.385, 0.125, 0.2207], ["As", 0.1151, 0.875, 0.2207], ["As", 0.385, 0.625, 0.2207], ["As", 0.6151, 0.375, 0.2207], ["As", 0.885, 0.125, 0.2207], ["As", 0.6151, 0.875, 0.2207], ["As", 0.885, 0.625, 0.2207], ["Ga", 0.0, 0.25, 0.1765], ["In", 0.25, 0.0, 0.1765], ["Ga", 0.0, 0.75, 0.1765], ["In", 0.25, 0.5, 0.1765], ["Ga", 0.5, 0.25, 0.1765], ["In", 0.75, 0.0, 0.1765], ["Ga", 0.5, 0.75, 0.1765], ["In", 0.75, 0.5, 0.1765], ["As", 0.1151, 0.125, 0.1324], ["As", 0.385, 0.375, 0.1324], ["As", 0.1151, 0.625, 0.1324], ["As", 0.385, 0.875, 0.1324], ["As", 0.6151, 0.125, 0.1324], ["As", 0.885, 0.375, 0.1324], ["As", 0.6151, 0.625, 0.1324], ["As", 0.885, 0.875, 0.1324], ["Ga", 0.0015, 0.9983, 0.0883], ["In", 0.2469, 0.2535, 0.0871], ["Ga", 0.9969, 0.5022, 0.0877], ["In", 0.2459, 0.756, 0.0866], ["Ga", 0.4996, 0.0011, 0.0889], ["In", 0.7508, 0.2494, 0.0881], ["Ga", 0.495, 0.5064, 0.089], ["In", 0.7515, 0.7496, 0.0882], ["As", 0.1078, 0.3796, 0.043], ["As", 0.3846, 0.1234, 0.0422], ["As", 0.1096, 0.8777, 0.0391], ["As", 0.3891, 0.6385, 0.0435], ["As", 0.6124, 0.3802, 0.0456], ["As", 0.891, 0.126, 0.0451], ["As", 0.6177, 0.8799, 0.0459], ["As", 0.8859, 0.6294, 0.0407], ["Ga", 0.0043, 0.2434, 0.9982], ["In", 0.2199, 0.0331, 0.9983], ["Ga", 0.9775, 0.7673, 0.9928], ["In", 0.2559, 0.5024, 0.0056], ["Ga", 0.4717, 0.2822, 0.0037], ["In", 0.7713, 0.9847, 0.0035], ["Ga", 0.5122, 0.7607, 0.9981], ["In", 0.7179, 0.5336, 0.0031], ["O", 0.5888, 0.0042, 0.4904], ["O", 0.2736, 0.606, 0.727], ["O", 0.2494, 0.537, 0.9459], ["O", 0.7424, 0.7724, 0.8877], ["O", 0.1738, 0.4088, 0.6345], ["Y", 0.9085, 0.4058, 0.9052], ["Y", 0.4149, 0.699, 0.6956], ["O", 0.5205, 0.2659, 0.8196], ["O", 0.9975, 0.052, 0.8098], ["Y", 0.6026, 0.6487, 0.7689], ["O", 0.5439, 0.3467, 0.7175], ["O", 0.0212, 0.7235, 0.942], ["O", 0.4597, 0.7501, 0.5509], ["Y", 0.9125, 0.8575, 0.9065], ["O", 0.7477, 0.0176, 0.8343], ["O", 0.3449, 0.3026, 0.5598], ["Y", 0.6602, 0.3847, 0.8444], ["O", 0.2131, 0.2796, 0.7242], ["Y", 0.9015, 0.4287, 0.6604], ["O", 0.0631, 0.1644, 0.5839], ["O", 0.8502, 0.7679, 0.4937], ["O", 0.496, 0.9876, 0.6035], ["O", 0.9577, 0.6111, 0.5446], ["Y", 0.061, 0.6674, 0.7553], ["O", 0.9023, 0.3062, 0.9638], ["Y", 0.143, 0.1238, 0.9057], ["O", 0.2725, 0.2252, 0.8061], ["Y", 0.1263, 0.1426, 0.7724], ["Y", 0.6608, 0.2858, 0.601], ["Y", 0.3508, 0.4352, 0.6078], ["Y", 0.1635, 0.371, 0.8436], ["O", 0.8996, 0.0492, 0.4973], ["Y", 0.1326, 0.9158, 0.7114], ["O", 0.5658, 0.1743, 0.5559], ["O", 0.5111, 0.9806, 0.6863], ["Y", 0.6153, 0.8846, 0.8484], ["Y", 0.1501, 0.627, 0.9019], ["O", 0.2985, 0.5235, 0.8676], ["O", 0.7687, 0.2765, 0.8904], ["O", 0.7044, 0.4415, 0.6462], ["O", 0.1137, 0.3815, 0.5314], ["O", 0.1999, 0.7018, 0.7972], ["O", 0.7915, 0.41, 0.7159], ["O", 0.1525, 0.9919, 0.6477], ["O", 0.8099, 0.1866, 0.5765], ["Y", 0.159, 0.575, 0.6711], ["O", 0.241, 0.6947, 0.4931], ["O", 0.5215, 0.243, 0.9515], ["O", 0.9102, 0.39, 0.5887], ["Y", 0.6439, 0.133, 0.7881], ["O", 0.6841, 0.0767, 0.9607], ["Y", 0.0771, 0.4986, 0.5797], ["O", 0.7038, 0.5113, 0.7981], ["Y", 0.5369, 0.9198, 0.5454], ["O", 0.0525, 0.479, 0.7181], ["O", 0.4853, 0.5655, 0.594], ["O", 0.9599, 0.8491, 0.5971], ["Y", 0.835, 0.6616, 0.8333], ["O", 0.235, 0.4547, 0.7835], ["Y", 0.9222, 0.779, 0.6524], ["Y", 0.6505, 0.9346, 0.6417], ["O", 0.4991, 0.7591, 0.6385], ["O", 0.7158, 0.6213, 0.5625], ["Y", 0.0932, 0.9731, 0.5843], ["Y", 0.5118, 0.3004, 0.5096], ["Y", 0.1504, 0.1889, 0.6643], ["O", 0.2058, 0.7873, 0.8789], ["O", 0.4686, 0.145, 0.7471], ["Al", 0.3947, 0.6963, 0.6021], ["O", 0.2472, 0.0105, 0.8605], ["Y", 0.2826, 0.8395, 0.5318], ["Y", 0.6503, 0.6183, 0.9111], ["O", 0.3635, 0.3754, 0.9847], ["O", 0.9767, 0.0284, 0.898], ["Y", 0.5016, 0.0462, 0.9514], ["Y", 0.8489, 0.1053, 0.6906], ["Y", 0.8645, 0.9326, 0.7869], ["O", 0.9591, 0.805, 0.8443], ["O", 0.6359, 0.4092, 0.5462], ["O", 0.0472, 0.496, 0.8759], ["O", 0.8683, 0.4184, 0.4718], ["O", 0.3828, 0.8922, 0.4741], ["Y", 0.4204, 0.9522, 0.7464], ["Y", 0.824, 0.7769, 0.5598], ["Y", 0.8665, 0.4114, 0.7743], ["Y", 0.637, 0.6177, 0.6287], ["O", 0.1039, 0.8594, 0.5302], ["O", 0.1286, 0.1319, 0.4724], ["Al", 0.9372, 0.2386, 0.5958], ["Y", 0.7161, 0.2631, 0.9512], ["O", 0.0274, 0.2613, 0.8757], ["Y", 0.3471, 0.9392, 0.6425], ["Y", 0.4019, 0.3075, 0.7658], ["O", 0.4933, 0.0005, 0.8894], ["Al", 0.4294, 0.592, 0.8547], ["O", 0.0901, 0.5525, 0.4695], ["O", 0.0721, 0.7401, 0.693], ["O", 0.018, 0.8469, 0.763], ["O", 0.256, 0.5463, 0.5635], ["O", 0.2898, 0.8094, 0.5976], ["Y", 0.5104, 0.1762, 0.6823], ["Y", 0.821, 0.477, 0.5355], ["Y", 0.4076, 0.1539, 0.5903], ["O", 0.9334, 0.5792, 0.7876], ["Y", 0.3473, 0.8765, 0.9017], ["O", 0.7764, 0.2713, 0.8082], ["Y", 0.3892, 0.1218, 0.8432], ["O", 0.2933, 0.0246, 0.9421], ["Y", 0.5514, 0.589, 0.5322], ["O", 0.6294, 0.6173, 0.4698], ["O", 0.6825, 0.1399, 0.6561], ["Y", 0.2488, 0.4881, 0.5012], ["O", 0.4545, 0.8587, 0.9611], ["O", 0.2782, 0.2677, 0.8889], ["O", 0.8347, 0.9373, 0.6721], ["O", 0.4509, 0.4826, 0.4891], ["O", 0.7058, 0.9246, 0.5653], ["O", 0.7771, 0.0628, 0.7495], ["O", 0.6103, 0.6566, 0.9751], ["O", 0.4347, 0.5835, 0.8008], ["O", 0.4867, 0.7772, 0.7495], ["Y", 0.7406, 0.094, 0.5233], ["Al", 0.1379, 0.3899, 0.7484], ["Y", 0.1367, 0.875, 0.8231], ["O", 0.7491, 0.7578, 0.6303], ["O", 0.0449, 0.3247, 0.7843], ["O", 0.7835, 0.5237, 0.8747], ["O", 0.6753, 0.2359, 0.4865], ["O", 0.2718, 0.0418, 0.5597], ["O", 0.9478, 0.2439, 0.6509], ["Al", 0.6491, 0.4379, 0.6984], ["O", 0.7164, 0.778, 0.7998], ["O", 0.3088, 0.8569, 0.6991], ["Y", 0.3692, 0.4048, 0.9183], ["O", 0.5103, 0.9974, 0.8075], ["O", 0.1125, 0.1572, 0.9725], ["Y", 0.8873, 0.1464, 0.8543], ["O", 0.229, 0.9804, 0.7672], ["O", 0.3334, 0.136, 0.6532], ["Y", 0.188, 0.2164, 0.5306], ["O", 0.4897, 0.2966, 0.6279], ["O", 0.5229, 0.4943, 0.8821], ["O", 0.0493, 0.0961, 0.713], ["O", 0.4859, 0.7263, 0.8716], ["Al", 0.2939, 0.5956, 0.7798], ["O", 0.5962, 0.5829, 0.7031], ["O", 0.3232, 0.6112, 0.6431], ["O", 0.9859, 0.5814, 0.6392], ["O", 0.3118, 0.2971, 0.4838], ["O", 0.7256, 0.4602, 0.9474], ["Y", 0.0368, 0.7161, 0.4963], ["O", 0.8683, 0.8675, 0.9737]]}, "structure_after_r2scan": {"lattice_angstrom": [[11.782, 0.0, 0.0], [0.0, 11.782, 0.0], [0.0, 0.0, 33.372]], "sites_fractional": [["Ga", 0.9958, 0.0584, 0.4549], ["In", 0.239, 0.2193, 0.4334], ["Ga", 0.9826, 0.4742, 0.4401], ["In", 0.2746, 0.7714, 0.4379], ["Ga", 0.4955, 0.966, 0.4473], ["In", 0.7681, 0.2886, 0.4401], ["Ga", 0.5202, 0.5288, 0.4409], ["In", 0.7485, 0.7279, 0.4457], ["As", 0.1105, 0.3635, 0.3954], ["As", 0.399, 0.109, 0.3984], ["As", 0.1018, 0.8806, 0.405], ["As", 0.39, 0.6302, 0.3955], ["As", 0.6088, 0.3821, 0.3971], ["As", 0.8854, 0.1396, 0.3983], ["As", 0.6211, 0.863, 0.4002], ["As", 0.888, 0.6214, 0.397], ["Ga", 0.9984, 0.2481, 0.3506], ["In", 0.2448, 0.9932, 0.3561], ["Ga", 0.0035, 0.7526, 0.3552], ["In", 0.2476, 0.4985, 0.3544], ["Ga", 0.4986, 0.2477, 0.3537], ["In", 0.7503, 0.0006, 0.3562], ["Ga", 0.5053, 0.7526, 0.352], ["In", 0.7495, 0.5019, 0.353], ["As", 0.1151, 0.125, 0.3089], ["As", 0.385, 0.375, 0.3089], ["As", 0.1151, 0.625, 0.3089], ["As", 0.385, 0.875, 0.3089], ["As", 0.6151, 0.125, 0.3089], ["As", 0.885, 0.375, 0.3089], ["As", 0.6151, 0.625, 0.3089], ["As", 0.885, 0.875, 0.3089], ["Ga", 0.0, 0.0, 0.2648], ["In", 0.25, 0.25, 0.2648], ["Ga", 0.0, 0.5, 0.2648], ["In", 0.25, 0.75, 0.2648], ["Ga", 0.5, 0.0, 0.2648], ["In", 0.75, 0.25, 0.2648], ["Ga", 0.5, 0.5, 0.2648], ["In", 0.75, 0.75, 0.2648], ["As", 0.1151, 0.375, 0.2207], ["As", 0.385, 0.125, 0.2207], ["As", 0.1151, 0.875, 0.2207], ["As", 0.385, 0.625, 0.2207], ["As", 0.6151, 0.375, 0.2207], ["As", 0.885, 0.125, 0.2207], ["As", 0.6151, 0.875, 0.2207], ["As", 0.885, 0.625, 0.2207], ["Ga", 0.0, 0.25, 0.1765], ["In", 0.25, 0.0, 0.1765], ["Ga", 0.0, 0.75, 0.1765], ["In", 0.25, 0.5, 0.1765], ["Ga", 0.5, 0.25, 0.1765], ["In", 0.75, 0.0, 0.1765], ["Ga", 0.5, 0.75, 0.1765], ["In", 0.75, 0.5, 0.1765], ["As", 0.1151, 0.125, 0.1324], ["As", 0.385, 0.375, 0.1324], ["As", 0.1151, 0.625, 0.1324], ["As", 0.385, 0.875, 0.1324], ["As", 0.6151, 0.125, 0.1324], ["As", 0.885, 0.375, 0.1324], ["As", 0.6151, 0.625, 0.1324], ["As", 0.885, 0.875, 0.1324], ["Ga", 0.0025, 0.9962, 0.088], ["In", 0.247, 0.2532, 0.0873], ["Ga", 0.9981, 0.5004, 0.0876], ["In", 0.2472, 0.7542, 0.0865], ["Ga", 0.5005, 0.9997, 0.0888], ["In", 0.7513, 0.2486, 0.0883], ["Ga", 0.4953, 0.5049, 0.0887], ["In", 0.753, 0.7479, 0.088], ["As", 0.1063, 0.3754, 0.0425], ["As", 0.3844, 0.1216, 0.0427], ["As", 0.1093, 0.8738, 0.0385], ["As", 0.3891, 0.6349, 0.0429], ["As", 0.6109, 0.3759, 0.0454], ["As", 0.8898, 0.1227, 0.0451], ["As", 0.6162, 0.8761, 0.0456], ["As", 0.886, 0.6251, 0.0403], ["Ga", 0.0041, 0.2364, 0.9977], ["In", 0.2217, 0.03, 0.9985], ["Ga", 0.9763, 0.762, 0.9921], ["In", 0.2561, 0.4967, 0.005], ["Ga", 0.4714, 0.2768, 0.0028], ["In", 0.7711, 0.9799, 0.0034], ["Ga", 0.5136, 0.7539, 0.9974], ["In", 0.7184, 0.5269, 0.0027], ["O", 0.5851, 0.9962, 0.4903], ["O", 0.2737, 0.5959, 0.7266], ["O", 0.2439, 0.527, 0.9449], ["O", 0.7398, 0.7617, 0.8875], ["O", 0.1722, 0.4031, 0.6337], ["Y", 0.9052, 0.3978, 0.905], ["Y", 0.4131, 0.6907, 0.6958], ["O", 0.517, 0.2552, 0.8195], ["O", 0.9936, 0.0414, 0.8098], ["Y", 0.6005, 0.6389, 0.7691], ["O", 0.5421, 0.3372, 0.7169], ["O", 0.018, 0.7168, 0.941], ["O", 0.46, 0.7458, 0.5504], ["Y", 0.9076, 0.8497, 0.9065], ["O", 0.7453, 0.0067, 0.8345], ["O", 0.3425, 0.2959, 0.5593], ["Y", 0.6568, 0.3741, 0.8444], ["O", 0.2075, 0.2669, 0.7237], ["Y", 0.9008, 0.4186, 0.6605], ["O", 0.0603, 0.1539, 0.583], ["O", 0.8503, 0.7606, 0.4942], ["O", 0.4957, 0.9841, 0.6052], ["O", 0.9554, 0.6005, 0.5449], ["Y", 0.057, 0.6559, 0.7556], ["O", 0.9029, 0.2974, 0.9626], ["Y", 0.1401, 0.1147, 0.9055], ["O", 0.2701, 0.2144, 0.8057], ["Y", 0.123, 0.1313, 0.773], ["Y", 0.6586, 0.2765, 0.6008], ["Y", 0.3482, 0.4294, 0.6073], ["Y", 0.1609, 0.3607, 0.8432], ["O", 0.894, 0.0429, 0.4935], ["Y", 0.1303, 0.9042, 0.7123], ["O", 0.562, 0.1656, 0.5553], ["O", 0.5094, 0.9717, 0.6871], ["Y", 0.6118, 0.8742, 0.8487], ["Y", 0.1461, 0.6184, 0.9009], ["O", 0.2951, 0.5139, 0.8669], ["O", 0.7669, 0.2679, 0.8903], ["O", 0.7019, 0.4322, 0.6459], ["O", 0.111, 0.3728, 0.5304], ["O", 0.1966, 0.6895, 0.7969], ["O", 0.7899, 0.3992, 0.7155], ["O", 0.1506, 0.9814, 0.6485], ["O", 0.8076, 0.1788, 0.5752], ["Y", 0.1571, 0.5669, 0.6712], ["O", 0.2391, 0.6901, 0.4919], ["O", 0.5214, 0.234, 0.9514], ["O", 0.9094, 0.3795, 0.589], ["Y", 0.6409, 0.1219, 0.7889], ["O", 0.6849, 0.0686, 0.9597], ["Y", 0.0756, 0.4874, 0.5798], ["O", 0.6984, 0.4982, 0.7973], ["Y", 0.5342, 0.9181, 0.5466], ["O", 0.0515, 0.4689, 0.7177], ["O", 0.4828, 0.5603, 0.5936], ["O", 0.9583, 0.8406, 0.5974], ["Y", 0.8328, 0.6527, 0.8339], ["O", 0.2329, 0.4427, 0.7825], ["Y", 0.92, 0.7692, 0.6527], ["Y", 0.6477, 0.9271, 0.6431], ["O", 0.498, 0.7528, 0.6387], ["O", 0.7138, 0.613, 0.5623], ["Y", 0.0939, 0.9628, 0.585], ["Y", 0.5088, 0.2938, 0.5098], ["Y", 0.1471, 0.1761, 0.6654], ["O", 0.2068, 0.777, 0.8783], ["O", 0.4667, 0.1355, 0.747], ["Al", 0.3947, 0.6921, 0.6021], ["O", 0.2428, 0.0019, 0.8606], ["Y", 0.2824, 0.8345, 0.5309], ["Y", 0.6472, 0.6083, 0.9107], ["O", 0.3657, 0.3724, 0.9837], ["O", 0.9741, 0.0195, 0.8977], ["Y", 0.5018, 0.0377, 0.9511], ["Y", 0.8473, 0.0949, 0.6914], ["Y", 0.8611, 0.9218, 0.7872], ["O", 0.9577, 0.794, 0.8452], ["O", 0.6334, 0.4013, 0.5459], ["O", 0.043, 0.4872, 0.8747], ["O", 0.8648, 0.414, 0.4714], ["O", 0.377, 0.8882, 0.4719], ["Y", 0.4188, 0.943, 0.7471], ["Y", 0.82, 0.7697, 0.5606], ["Y", 0.8611, 0.4012, 0.7745], ["Y", 0.6352, 0.6093, 0.6288], ["O", 0.1037, 0.8531, 0.5305], ["O", 0.127, 0.1271, 0.4709], ["Al", 0.9348, 0.228, 0.5957], ["Y", 0.7158, 0.2551, 0.9514], ["O", 0.0265, 0.2512, 0.8748], ["Y", 0.3461, 0.9317, 0.6434], ["Y", 0.3996, 0.2967, 0.766], ["O", 0.4908, 0.9914, 0.8892], ["Al", 0.4264, 0.5821, 0.8541], ["O", 0.0887, 0.5473, 0.4689], ["O", 0.069, 0.7303, 0.6934], ["O", 0.0148, 0.8353, 0.7638], ["O", 0.2522, 0.5374, 0.5624], ["O", 0.29, 0.8053, 0.5969], ["Y", 0.5089, 0.1673, 0.6824], ["Y", 0.8189, 0.4683, 0.5361], ["Y", 0.4041, 0.1478, 0.5907], ["O", 0.9256, 0.5709, 0.7865], ["Y", 0.3451, 0.8686, 0.9023], ["O", 0.7724, 0.2604, 0.8082], ["Y", 0.3854, 0.1138, 0.8441], ["O", 0.2932, 0.0172, 0.942], ["Y", 0.55, 0.5833, 0.532], ["O", 0.627, 0.6144, 0.4691], ["O", 0.6813, 0.1299, 0.6561], ["Y", 0.246, 0.4799, 0.5006], ["O", 0.4549, 0.8495, 0.9599], ["O", 0.2767, 0.2578, 0.8879], ["O", 0.8321, 0.9264, 0.6735], ["O", 0.4492, 0.4774, 0.4882], ["O", 0.7042, 0.9182, 0.564], ["O", 0.7737, 0.0525, 0.7498], ["O", 0.6113, 0.6494, 0.9745], ["O", 0.4319, 0.5726, 0.8003], ["O", 0.4872, 0.7688, 0.7492], ["Y", 0.7382, 0.0865, 0.522], ["Al", 0.1342, 0.3781, 0.7481], ["Y", 0.1336, 0.8645, 0.8236], ["O", 0.7476, 0.7498, 0.6294], ["O", 0.0412, 0.3146, 0.784], ["O", 0.779, 0.5132, 0.8736], ["O", 0.6711, 0.2287, 0.4853], ["O", 0.2718, 0.0348, 0.5587], ["O", 0.9461, 0.2324, 0.6506], ["Al", 0.6478, 0.4286, 0.6982], ["O", 0.7147, 0.7677, 0.7999], ["O", 0.3074, 0.8478, 0.6997], ["Y", 0.3655, 0.3965, 0.9175], ["O", 0.5079, 0.9878, 0.8077], ["O", 0.1123, 0.1505, 0.9721], ["Y", 0.8847, 0.137, 0.8544], ["O", 0.2255, 0.9698, 0.7675], ["O", 0.3309, 0.1265, 0.6533], ["Y", 0.1858, 0.2078, 0.5301], ["O", 0.4881, 0.2877, 0.6275], ["O", 0.5194, 0.4845, 0.8815], ["O", 0.0451, 0.0837, 0.7136], ["O", 0.4849, 0.7158, 0.8706], ["Al", 0.2912, 0.5838, 0.7794], ["O", 0.5963, 0.574, 0.7028], ["O", 0.3204, 0.6066, 0.6424], ["O", 0.9834, 0.5723, 0.6392], ["O", 0.3091, 0.2916, 0.4833], ["O", 0.727, 0.4526, 0.9469], ["Y", 0.0351, 0.7075, 0.4982], ["O", 0.8675, 0.8625, 0.9735]]}, "definitions": "The barrier for holes is the channel's valence edge less the insulator's, and that for electrons is the insulator's conduction edge less the channel's. By our own rule, the glass's valence edge passes over one filled level for every 20 anions, which in oxides usually puts it 0.2 to 0.7 eV under the highest, and with nitrogen can put it further. Its conduction edge passes over up to as many empty levels that are spread over fewer than ten atoms.", "run_times": ["r²SCAN and HSE06 on the channel's crystal in our DFT code (8 atoms): 279 s on 16 vCPUs (AMD EPYC).", "melt, quench and vibrations of the glass with PET-MAD, 6 runs (100 atoms): 1,407 to 1,757 s each on 4 vCPUs (AMD EPYC).", "r²SCAN relaxation of the glass in our DFT code, 6 runs (100 atoms): 154 to 314 s each on 16 vCPUs (AMD EPYC).", "levels of the glass in our DFT code, once with HSE06 and twice with dielectric-dependent PBE0, 6 runs (100 atoms): 286 to 358 s each on 16 vCPUs (AMD EPYC, Intel Xeon).", "melt and quench of the insulator on the channel with PET-MAD, 10 runs (240 atoms): 413 to 1,044 s each on 16 vCPUs (Intel Xeon).", "r²SCAN relaxation of the stack in our DFT code, 10 runs (240 atoms): 258 to 469 s each on 16 vCPUs (AMD EPYC, Intel Xeon)."]}